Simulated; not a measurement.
{"formula": "ZnTa2O6", "space_group": "P4_2/mnm", "property": "core-level binding energy in X-ray photoemission", "of": {"line": "O 1s"}, "method": {"name": "HSE06 without the valence electrons' spin–orbit coupling, with a core electron taken out of one atom in a supercell of 72 atoms, and the valence electrons relaxed (ΔSCF)", "program": "dft", "known_error": "In our tests without moments, this calculation in HSE06 missed 25 measured lines of B to Ti by 0.45 eV on average, mostly on the low side."}, "notes": ["The hole leaves the supercell charged. The DFT code adds 0.43 eV for its periodic images, with the electrons' permittivity of 5.0 to 5.3 that it gives in r²SCAN.", "Counted from the valence band's top, an energy tells as much of that top as of the atom's charge, and a spectrum that is counted from the Fermi level would lie higher.", "The sites of O are numbered as the structure lists them, and a value without a site is the mean over its atoms.", "The energies are the calculation's own, with no measured line to set their scale. In the supercell, the DFT code's search for a lower state of the electrons was off. Satellites, vibrations and surfaces are left out.", "The remaining notes are on the crystal's structure and ground state.", "In a wide-gap oxide of Ti, V, Nb, Ta, Mo or W, the gap in r²SCAN is typically 0 to 15% below the measured edge of absorption, by our tests."], "structure": {"cell": {"a": 4.739, "c": 9.189}, "sites": [["Zn", "2a", 0, 0, 0], ["Ta", "4e", 0, 0, 0.332], ["O", "4f", 0.3109, 0.3109, 0], ["O", "8j", 0.2957, 0.2957, 0.323]], "relaxed_in": "r²SCAN", "starting_structure": "a calculated one from the Materials Cloud three-dimensional crystals database, as copied in the data set Massive Atomic Diversity"}, "values": {"binding_energy_from_the_valence_band_top_eV": 526.84, "binding_energy_from_the_valence_band_top_by_site_eV": {"O1": 526.93, "O2": 526.8}, "counted_from": "the valence band's top"}, "ground_state": {"method": "r²SCAN", "program": "dft", "energy_above_hull_meV_per_atom": 7, "magnetic_order": "none"}, "notes_on_the_results": {"notes": ["The same calculation in plain r²SCAN gives a mean of 528.24 eV. Part of that difference is the core's own, and alike in all of the element's crystals.", "The remaining notes are on the crystal's structure and ground state.", "The crystal lies 7 meV per atom above another structure of this formula, a measured one (COD 2002311) in space group Pbcn."]}, "run_times": {"this_property": ["HSE06 single point (18 atoms, 36 k-points): 27 s on 16 vCPUs (AMD EPYC).", "r²SCAN DFPT permittivity and Born charges with their ground state (18 atoms, 75 k-points, 144-point k-mesh for the field's response in a reduced basis): 33 s on 16 vCPUs (AMD EPYC).", "pydefect, image-charge correction: 2 s on 4 vCPUs (Intel Xeon).", "HSE06 ΔSCF core-level binding energy from a ground state and a spin-polarised core-hole run, 2 runs (72 atoms, 9 k-points): 41 to 53 min each on 16 vCPUs.", "r²SCAN single point (18 atoms, 36 k-points): 8 s on 4 vCPUs (Intel Xeon).", "r²SCAN ΔSCF core-level binding energy from a ground state and a spin-polarised core-hole run, 2 runs (72 atoms, 9 k-points): 59 s to 2.3 min each on 16 vCPUs.", "Together these used 26 vCPU-hours."]}}